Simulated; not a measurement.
{"formula": "Sr4IrGa3", "space_group": "Pmm2", "property": "Mössbauer parameters", "of": {"nucleus": "193Ir"}, "method": {"name": "r²SCAN", "program": "dft", "known_error": "These runs use's own PAW data, which differ from the ground state's."}, "notes": ["Spin–orbit coupling is left out, which can move the gradients at and beside Ir. In our tests it moved some heavy elements' by next to nothing, and Bi's in Bi₂Se₃ by over half.", "Where the asymmetry is near 1, the signs and Vzz's axis say little."], "values": {"sites": {"Ir": {"isomer_shift_mm_per_s": 1.39, "quadrupole_splitting_mm_per_s": 2.92, "Vzz_1e21_V_per_m2": 16.9, "asymmetry": 0.87, "Vzz_axis": "along b"}}}, "structure": {"cell": {"a": 4.381, "b": 4.707, "c": 11.506}, "sites": [["Sr", "1a", 0, 0, 0], ["Sr", "1b", 0, 0.5, 0.4751], ["Sr", "1c", 0.5, 0, 0.7043], ["Sr", "1d", 0.5, 0.5, 0.202], ["Ir", "1a", 0, 0, 0.2945], ["Ga", "1b", 0, 0.5, 0.7886], ["Ga", "1c", 0.5, 0, 0.3928], ["Ga", "1d", 0.5, 0.5, 0.9059]], "relaxed_in": "r²SCAN", "starting_structure": "a calculated one from the Alexandria database"}, "ground_state": {"method": "r²SCAN", "program": "dft", "energy_above_hull_meV_per_atom": 36, "magnetic_order": "none"}, "notes_on_the_results": {"notes": ["The parameters are for atoms at rest. Velocities are for the γ ray of 73 keV. The splitting has the sign of eQVzz, for the ground level's tabulated quadrupole moment Q of +751 mb (Stone, IAEA, INDC(NDS)-0833, 2021).", "By Löwdin's projections in the DFT code, Ir's d orbitals hold 8.26 electrons, and dxy + dx²−y² − (dxz + dyz)/2 − dz² is −0.11, with z along the axis of Vzz. These counts move charge from anions to cations, so they compare only between sites with like neighbours, and to about 0.03 electron. A positive imbalance makes Vzz more positive, but uneven p orbitals, which aren't counted, often outweigh it.", "The isomer shift is against Ir metal, from the density at the nucleus by a straight line that is fitted to the measured shifts of 7 sites. So few sites make the known error itself unsure, and five of them are complex ions, which we calculated in salts of our own choice."]}, "run_times": {"this_property": ["r²SCAN single point with electric field gradients (8 atoms, 1,560 k-points): 3.3 min on 4 vCPUs (Intel Xeon).", "r²SCAN single point with electric field gradients on a coarser k-mesh as a check (8 atoms, 792 k-points): 43 s on 4 vCPUs (Intel Xeon).", "r²SCAN single point (8 atoms, 384 k-points): 47 s on 4 vCPUs (AMD EPYC).", "Together these used 19 vCPU-minutes."]}}